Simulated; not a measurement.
{"formula": "LaNiPdSb2", "space_group": "P4/nmm", "property": "plasma frequency and Fermi velocity", "method": {"name": "r²SCAN", "program": "The DFT code and BoltzTraP2 26.3.1", "known_error": "In our tests on 28 metals, its plasma frequencies missed the measured ones by 13% in the median and were mostly too high, most of all in the magnets Fe and FeSn, at 1.7 and 2.6 times the measured."}, "notes": ["BoltzTraP2 interpolated the bands from 1560 irreducible k-points. The sums over the Fermi surface are at 300 K, without spin–orbit coupling. The plasma frequency is Drude's, unscreened. All electrons are taken to have one mean free path λ, which isn't calculated. Correlations that make electrons heavier are left out."], "values": {"plasma_frequency_eV": 3.71, "rms_fermi_velocity_1e5_m_per_s": 5.94, "resistivity_times_mean_free_path_1e-16_ohm_m2": 22.2, "lowest_plasma_frequency_eV": 2.94, "highest_plasma_frequency_eV": 4.05, "resistivity_times_mean_free_path_along_best_axis_1e-16_ohm_m2": 18.2, "resistivity_times_mean_free_path_along_worst_axis_1e-16_ohm_m2": 39.8}, "structure": {"origin_choice": 2, "cell": {"a": 4.61, "c": 10.082}, "sites": [["La", "2c", 0.25, 0.25, 0.2486], ["Ni", "2c", 0.25, 0.25, 0.6113], ["Pd", "2a", 0.75, 0.25, 0], ["Sb", "2b", 0.75, 0.25, 0.5], ["Sb", "2c", 0.25, 0.25, 0.8598]], "relaxed_in": "r²SCAN", "starting_structure": "a calculated one from the Open Quantum Materials Database"}, "ground_state": {"method": "r²SCAN", "program": "dft", "energy_above_hull_meV_per_atom": 0, "magnetic_order": "none"}, "notes_on_the_results": {"notes": ["The plasma frequency is 4.05 eV in the ab plane and 2.94 along c, with a root mean square of 3.71. On their own k-mesh, these sums have 0.32 states per eV and atom at the Fermi level.", "The resistivity times λ is 18.2 × 10⁻¹⁶ Ω m² in the ab plane and 39.8 along c, with a harmonic mean of 22.2."]}, "run_times": {"this_property": ["r²SCAN single point with band energies (10 atoms, 196 k-points, bands at 50 k-points): 20 s on 4 vCPUs (AMD EPYC).", "r²SCAN single point with band energies, 9 runs (10 atoms, 196 k-points): from 11 s (bands at 105 k-points) to 31 s (bands at 780 k-points) on 16 vCPUs (AMD EPYC), summing to 3.5 min.", "BoltzTraP2, band interpolation and Boltzmann transport, 5 runs (10 atoms, 6 bands): from 3 s (50 irreducible k-points) to 21 s (1,560 irreducible k-points) on 4 vCPUs (AMD EPYC), summing to 35 s.", "Together these used 60 vCPU-minutes."]}}